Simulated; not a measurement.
{"formula": "Ni7GaBi2As2", "space_group": "I4/mmm", "property": "plasma frequency and Fermi velocity", "method": {"name": "r²SCAN", "program": "The DFT code and BoltzTraP2 26.3.1", "known_error": "In our tests on 28 metals, its plasma frequencies missed the measured ones by 13% in the median and were mostly too high, most of all in the magnets Fe and FeSn, at 1.7 and 2.6 times the measured."}, "notes": ["BoltzTraP2 interpolated the bands from 1872 irreducible k-points. The sums over the Fermi surface are at 300 K, without spin–orbit coupling. The plasma frequency is Drude's, unscreened. All electrons are taken to have one mean free path λ, which isn't calculated. Correlations that make electrons heavier are left out."], "values": {"plasma_frequency_eV": 4.28, "rms_fermi_velocity_1e5_m_per_s": 5.42, "resistivity_times_mean_free_path_1e-16_ohm_m2": 15.9, "lowest_plasma_frequency_eV": 2.52, "highest_plasma_frequency_eV": 4.93, "resistivity_times_mean_free_path_along_best_axis_1e-16_ohm_m2": 12.2, "resistivity_times_mean_free_path_along_worst_axis_1e-16_ohm_m2": 39.2}, "structure": {"cell": {"a": 3.668, "c": 28.094}, "sites": [["Ni", "2a", 0, 0, 0], ["Ni", "4e", 0, 0, 0.1921], ["Ni", "8g", 0, 0.5, 0.0605], ["Ga", "2b", 0, 0, 0.5], ["Bi", "4e", 0, 0, 0.2905], ["As", "4e", 0, 0, 0.1103]], "relaxed_in": "r²SCAN", "starting_structure": "a calculated one from the Alexandria database"}, "ground_state": {"method": "r²SCAN", "program": "dft", "energy_above_hull_meV_per_atom": 68, "magnetic_order": "none"}, "notes_on_the_results": {"notes": ["The plasma frequency is 4.93 eV in the ab plane and 2.52 along c, with a root mean square of 4.28. On their own k-mesh, these sums have 0.38 states per eV and atom at the Fermi level.", "The resistivity times λ is 12.2 × 10⁻¹⁶ Ω m² in the ab plane and 39.2 along c, with a harmonic mean of 15.9."]}, "run_times": {"this_property": ["r²SCAN single point with band energies (12 atoms, 256 k-points, bands at 51 k-points): 15 s on 4 vCPUs (AMD EPYC).", "r²SCAN single point with band energies, 10 runs (12 atoms, 256 k-points): from 9 s (bands at 132 k-points) to 44 s (bands at 624 k-points) on 16 vCPUs, summing to 4.4 min.", "BoltzTraP2, band interpolation and Boltzmann transport, 5 runs (12 atoms, 15 bands): from 8 s (51 irreducible k-points) to 36 s (1,872 irreducible k-points) on 4 vCPUs (AMD EPYC), summing to 73 s.", "Together these used 76 vCPU-minutes."]}}